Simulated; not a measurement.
{"series": "A free film of α (corundum, R-3c) Al2O3 with (0001) faces, at its crystal's own lattice, bare", "what_changes": "the thickness", "about": "These values are gathered from the members' own records, and the series may have further members that aren't given here. A pair of members is compared in the methods that have both. The methods disagree on it if two put it in opposite orders, each by more than any stated margin, and it's otherwise too close to tell if one is within that margin. Signs are counted likewise. A percentage is null where the mean size is within the margin. Agreement between methods doesn't show that they're right.", "quantities": [{"quantity": "the mean surface energy of its two faces, in J/m²", "methods_and_checks": ["Single points, in VASP unless another code is named, on r²SCAN+rVV10 structures that the learned potential PET-MAD searched, at 0 K with static nuclei. One-shot HSE06 is HSE06's energy and levels on r²SCAN+rVV10's orbitals, without self-consistency. r²SCAN+rVV10's bare surface energies, as means over Wulff shapes, against 17 measured on oxides, nearly all by calorimetry on powders: 28% off on average (our mark is 25%), and 7 are too large in size; the changes between them are 79% off (mark 50%), and 37 of 49 go the right way. This missed our marks. The measurements disagree too: monoclinic ZrO2 has 3.45 J/m² by its heat of solution (Radha et al., 2009), and 1.93 by that of adsorbing water (Drazin and Castro, 2015). r²SCAN+rVV10's shifts of the outer atoms, against 18 from diffraction on TiO2, Al2O3, MgO and ZnO: 64% off on average (our mark is 40%), and 12 are too large in size; 16 of 18 have the right sign. This missed our marks. A search with twice the effort, from another seed, found a lower form, by over 0.02 J/m², in 0 of 40 bare films that keep their phase. The largest gain was 0.00 J/m², or 0% of their mean surface energy. The records give the forms so found, but a film with no such start may have missed as much."], "members": [{"member": "4 layers", "r²SCAN+rVV10": 2.149, "r²SCAN": 1.922, "PBEsol": 1.857, "LDA": 2.03, "one-shot HSE06": 1.749, "HSE06": 1.745}, {"member": "5 layers", "r²SCAN+rVV10": 2.153, "r²SCAN": 1.923, "PBEsol": 1.858, "LDA": 2.03, "one-shot HSE06": 1.748, "HSE06": 1.744}, {"member": "6 layers", "r²SCAN+rVV10": 2.15, "r²SCAN": 1.919, "PBEsol": 1.854, "LDA": 2.026, "one-shot HSE06": 1.745}, {"member": "8 layers", "r²SCAN+rVV10": 2.151, "r²SCAN": 1.918, "PBEsol": 1.853, "LDA": 2.026, "one-shot HSE06": 1.744}, {"member": "12 layers", "note": "A triplet of the film was tried, and didn't converge.", "r²SCAN+rVV10": 2.15, "r²SCAN": 1.916, "PBEsol": 1.85, "LDA": 2.025, "one-shot HSE06": 1.74}], "agreement": {"margin": 0.02, "all methods": {"on_each_member's_sign": {"agree": 5, "disagree": 0}, "on_each_pair's_order": {"agree": 0, "disagree": 0, "too_close_to_tell": 10}}, "r²SCAN against r²SCAN+rVV10": {"on_each_member's_sign": {"agree": 5, "disagree": 0}, "on_each_pair's_order": {"agree": 0, "disagree": 0, "too_close_to_tell": 10}, "mean_difference": -0.231, "mean_absolute_difference_as_percent_of_the_mean_size": 10.7, "mean_absolute_difference_in_changes_between_members_as_percent_of_their_mean_size": null}, "PBEsol against r²SCAN+rVV10": {"on_each_member's_sign": {"agree": 5, "disagree": 0}, "on_each_pair's_order": {"agree": 0, "disagree": 0, "too_close_to_tell": 10}, "mean_difference": -0.296, "mean_absolute_difference_as_percent_of_the_mean_size": 13.8, "mean_absolute_difference_in_changes_between_members_as_percent_of_their_mean_size": null}, "LDA against r²SCAN+rVV10": {"on_each_member's_sign": {"agree": 5, "disagree": 0}, "on_each_pair's_order": {"agree": 0, "disagree": 0, "too_close_to_tell": 10}, "mean_difference": -0.123, "mean_absolute_difference_as_percent_of_the_mean_size": 5.7, "mean_absolute_difference_in_changes_between_members_as_percent_of_their_mean_size": null}, "one-shot HSE06 against r²SCAN+rVV10": {"on_each_member's_sign": {"agree": 5, "disagree": 0}, "on_each_pair's_order": {"agree": 0, "disagree": 0, "too_close_to_tell": 10}, "mean_difference": -0.405, "mean_absolute_difference_as_percent_of_the_mean_size": 18.9, "mean_absolute_difference_in_changes_between_members_as_percent_of_their_mean_size": null}, "HSE06 against r²SCAN+rVV10": {"on_each_member's_sign": {"agree": 2, "disagree": 0}, "on_each_pair's_order": {"agree": 0, "disagree": 0, "too_close_to_tell": 1}, "mean_difference": -0.406, "mean_absolute_difference_as_percent_of_the_mean_size": 18.9, "mean_absolute_difference_in_changes_between_members_as_percent_of_their_mean_size": null}}}, {"quantity": "the film's energy over the compound's usual crystal, in meV per cation", "methods_and_checks": ["Single points, in VASP unless another code is named, on r²SCAN+rVV10 structures that the learned potential PET-MAD searched, at 0 K with static nuclei. One-shot HSE06 is HSE06's energy and levels on r²SCAN+rVV10's orbitals, without self-consistency. r²SCAN+rVV10's bare surface energies, as means over Wulff shapes, against 17 measured on oxides, nearly all by calorimetry on powders: 28% off on average (our mark is 25%), and 7 are too large in size; the changes between them are 79% off (mark 50%), and 37 of 49 go the right way. This missed our marks. The measurements disagree too: monoclinic ZrO2 has 3.45 J/m² by its heat of solution (Radha et al., 2009), and 1.93 by that of adsorbing water (Drazin and Castro, 2015). r²SCAN+rVV10's shifts of the outer atoms, against 18 from diffraction on TiO2, Al2O3, MgO and ZnO: 64% off on average (our mark is 40%), and 12 are too large in size; 16 of 18 have the right sign. This missed our marks. A search with twice the effort, from another seed, found a lower form, by over 0.02 J/m², in 0 of 40 bare films that keep their phase. The largest gain was 0.00 J/m², or 0% of their mean surface energy. The records give the forms so found, but a film with no such start may have missed as much."], "members": [{"member": "4 layers", "r²SCAN+rVV10": 655.2, "r²SCAN": 586.0, "PBEsol": 566.1, "LDA": 618.8, "one-shot HSE06": 533.2, "HSE06": 532.0}, {"member": "5 layers", "r²SCAN+rVV10": 525.0, "r²SCAN": 469.0, "PBEsol": 453.1, "LDA": 495.1, "one-shot HSE06": 426.2, "HSE06": 425.3}, {"member": "6 layers", "r²SCAN+rVV10": 436.9, "r²SCAN": 390.0, "PBEsol": 376.8, "LDA": 411.8, "one-shot HSE06": 354.7}, {"member": "8 layers", "r²SCAN+rVV10": 327.8, "r²SCAN": 292.4, "PBEsol": 282.4, "LDA": 308.8, "one-shot HSE06": 265.9}, {"member": "12 layers", "note": "A triplet of the film was tried, and didn't converge.", "r²SCAN+rVV10": 218.4, "r²SCAN": 194.7, "PBEsol": 188.0, "LDA": 205.8, "one-shot HSE06": 176.8}], "agreement": {"margin": 3.0, "all methods": {"on_each_member's_sign": {"agree": 5, "disagree": 0}, "on_each_pair's_order": {"agree": 10, "disagree": 0}}, "r²SCAN against r²SCAN+rVV10": {"on_each_member's_sign": {"agree": 5, "disagree": 0}, "on_each_pair's_order": {"agree": 10, "disagree": 0}, "mean_difference": -46.2, "mean_absolute_difference_as_percent_of_the_mean_size": 10.7, "mean_absolute_difference_in_changes_between_members_as_percent_of_their_mean_size": 10.4}, "PBEsol against r²SCAN+rVV10": {"on_each_member's_sign": {"agree": 5, "disagree": 0}, "on_each_pair's_order": {"agree": 10, "disagree": 0}, "mean_difference": -59.4, "mean_absolute_difference_as_percent_of_the_mean_size": 13.7, "mean_absolute_difference_in_changes_between_members_as_percent_of_their_mean_size": 13.4}, "LDA against r²SCAN+rVV10": {"on_each_member's_sign": {"agree": 5, "disagree": 0}, "on_each_pair's_order": {"agree": 10, "disagree": 0}, "mean_difference": -24.6, "mean_absolute_difference_as_percent_of_the_mean_size": 5.7, "mean_absolute_difference_in_changes_between_members_as_percent_of_their_mean_size": 5.5}, "one-shot HSE06 against r²SCAN+rVV10": {"on_each_member's_sign": {"agree": 5, "disagree": 0}, "on_each_pair's_order": {"agree": 10, "disagree": 0}, "mean_difference": -81.3, "mean_absolute_difference_as_percent_of_the_mean_size": 18.8, "mean_absolute_difference_in_changes_between_members_as_percent_of_their_mean_size": 18.5}, "HSE06 against r²SCAN+rVV10": {"on_each_member's_sign": {"agree": 2, "disagree": 0}, "on_each_pair's_order": {"agree": 1, "disagree": 0}, "mean_difference": -111.0, "mean_absolute_difference_as_percent_of_the_mean_size": 18.9, "mean_absolute_difference_in_changes_between_members_as_percent_of_their_mean_size": 18.0}}}, {"quantity": "the film's gap, in eV", "methods_and_checks": ["Single points, in VASP unless another code is named, on r²SCAN+rVV10 structures that the learned potential PET-MAD searched, at 0 K with static nuclei. One-shot HSE06 is HSE06's energy and levels on r²SCAN+rVV10's orbitals, without self-consistency. The crystals' ionisation energies in HSE06, one-shot or self-consistent, against 9 from photoemission on oxides and GaN: 7% off on average (our mark is 10%), and 3 are too large in size; the changes between them are 71% off (mark 50%), and 24 of 27 go the right way. This missed our marks. A search with twice the effort, from another seed, found a lower form, by over 0.02 J/m², in 0 of 40 bare films that keep their phase. The largest gain was 0.00 J/m², or 0% of their mean surface energy. The records give the forms so found, but a film with no such start may have missed as much. One-shot gaps are wider than self-consistent ones by 10% in TiO2, 32% in CeO2, and within 5% of them in our other compounds that had both."], "members": [{"member": "4 layers", "r²SCAN+rVV10": 5.36, "one-shot HSE06": 6.23, "HSE06": 6.18}, {"member": "5 layers", "r²SCAN+rVV10": 5.33, "one-shot HSE06": 6.21, "HSE06": 6.16}, {"member": "6 layers", "r²SCAN+rVV10": 5.39, "one-shot HSE06": 6.27}, {"member": "8 layers", "r²SCAN+rVV10": 5.42, "one-shot HSE06": 6.3}, {"member": "12 layers", "note": "A triplet of the film was tried, and didn't converge.", "r²SCAN+rVV10": 5.41, "one-shot HSE06": 6.29}], "agreement": {"margin": 0.05, "all methods": {"on_each_member's_sign": {"agree": 5, "disagree": 0}, "on_each_pair's_order": {"agree": 4, "disagree": 0, "too_close_to_tell": 6}}, "one-shot HSE06 against r²SCAN+rVV10": {"on_each_member's_sign": {"agree": 5, "disagree": 0}, "on_each_pair's_order": {"agree": 4, "disagree": 0, "too_close_to_tell": 6}, "mean_difference": 0.878, "mean_absolute_difference_as_percent_of_the_mean_size": 16.3, "mean_absolute_difference_in_changes_between_members_as_percent_of_their_mean_size": null}, "HSE06 against r²SCAN+rVV10": {"on_each_member's_sign": {"agree": 2, "disagree": 0}, "on_each_pair's_order": {"agree": 0, "disagree": 0, "too_close_to_tell": 1}, "mean_difference": 0.825, "mean_absolute_difference_as_percent_of_the_mean_size": 15.4, "mean_absolute_difference_in_changes_between_members_as_percent_of_their_mean_size": null}}}, {"quantity": "the crystal's ionisation energy through the film's faces, as their mean, in eV", "methods_and_checks": ["Single points, in VASP unless another code is named, on r²SCAN+rVV10 structures that the learned potential PET-MAD searched, at 0 K with static nuclei. One-shot HSE06 is HSE06's energy and levels on r²SCAN+rVV10's orbitals, without self-consistency. The crystals' ionisation energies in HSE06, one-shot or self-consistent, against 9 from photoemission on oxides and GaN: 7% off on average (our mark is 10%), and 3 are too large in size; the changes between them are 71% off (mark 50%), and 24 of 27 go the right way. This missed our marks. A search with twice the effort, from another seed, found a lower form, by over 0.02 J/m², in 0 of 40 bare films that keep their phase. The largest gain was 0.00 J/m², or 0% of their mean surface energy. The records give the forms so found, but a film with no such start may have missed as much. One-shot gaps are wider than self-consistent ones by 10% in TiO2, 32% in CeO2, and within 5% of them in our other compounds that had both."], "members": [{"member": "4 layers", "r²SCAN+rVV10": 6.65, "one-shot HSE06": 7.46, "HSE06": 7.34}, {"member": "5 layers", "r²SCAN+rVV10": 6.81, "one-shot HSE06": 7.62, "HSE06": 7.5}, {"member": "6 layers", "r²SCAN+rVV10": 6.79, "one-shot HSE06": 7.6}, {"member": "8 layers", "r²SCAN+rVV10": 6.77, "one-shot HSE06": 7.58}, {"member": "12 layers", "note": "A triplet of the film was tried, and didn't converge.", "r²SCAN+rVV10": 6.73, "one-shot HSE06": 7.54}], "agreement": {"margin": 0.05, "all methods": {"on_each_member's_sign": {"agree": 5, "disagree": 0}, "on_each_pair's_order": {"agree": 6, "disagree": 0, "too_close_to_tell": 4}}, "one-shot HSE06 against r²SCAN+rVV10": {"on_each_member's_sign": {"agree": 5, "disagree": 0}, "on_each_pair's_order": {"agree": 6, "disagree": 0, "too_close_to_tell": 4}, "mean_difference": 0.81, "mean_absolute_difference_as_percent_of_the_mean_size": 12.0, "mean_absolute_difference_in_changes_between_members_as_percent_of_their_mean_size": 0.0}, "HSE06 against r²SCAN+rVV10": {"on_each_member's_sign": {"agree": 2, "disagree": 0}, "on_each_pair's_order": {"agree": 1, "disagree": 0}, "mean_difference": 0.69, "mean_absolute_difference_as_percent_of_the_mean_size": 10.3, "mean_absolute_difference_in_changes_between_members_as_percent_of_their_mean_size": 0.0}}}, {"quantity": "the mean surface stress, in N/m", "methods_and_checks": ["Single points, in VASP unless another code is named, on r²SCAN+rVV10 structures that the learned potential PET-MAD searched, at 0 K with static nuclei. One-shot HSE06 is HSE06's energy and levels on r²SCAN+rVV10's orbitals, without self-consistency. It hasn't been checked against measurements. A search with twice the effort, from another seed, found a lower form, by over 0.02 J/m², in 0 of 40 bare films that keep their phase. The largest gain was 0.00 J/m², or 0% of their mean surface energy. The records give the forms so found, but a film with no such start may have missed as much."], "members": [{"member": "4 layers", "r²SCAN+rVV10": -4.47}, {"member": "5 layers", "r²SCAN+rVV10": -4.42}, {"member": "6 layers", "r²SCAN+rVV10": -4.46}, {"member": "8 layers", "r²SCAN+rVV10": -4.44}, {"member": "12 layers", "note": "A triplet of the film was tried, and didn't converge.", "r²SCAN+rVV10": -4.39}]}]}